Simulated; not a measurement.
{"material": "amorphous SiO₂/largely crystalline HfO₂ with an oxide layer of 50% Ra and 50% Th", "family": "dipole layers between amorphous silica and largely crystalline hafnia", "design": {"dopant": "Ra", "codopant": "Th", "share": 50}, "added_cations_1e14_per_cm2": {"Ra": 3.63, "Th": 3.63}, "method": "Learned potentials made this structure. NEP89 quenched the two films, and PET-MAD relaxed them, and then, with every mass set to 25 u, melted the middle of the stack at 5000 K, held it at 3200 K for 4.5 ps, cooled it to 1400 K in 9 ps and then to 100 K, and relaxed it. r²SCAN at 500 eV (PAW, Γ point, dipole correction) then relaxed it for up to 12 steps, towards 0.12 eV/Å. Atoms tagged 0 stayed where the potentials put them, and those tagged 2 moved as one body. The undoped stacks' and crystalline oxides' values were calculated beforehand in the DFT code, with the same PAW files. A threshold shift is the vacuum step of a blank, which is the same stack with a layer of HfO₂, less this stack's.", "check_against_measurements": "This method missed its check: for six elements, differences between mean shifts were 0.32 V off, where 0.25 was allowed and predicting no change gives 0.44. That supports a large change's direction, and not its size. The other quantities are unchecked. No measured shift was compared for Ra. No measured shift was compared for Th.", "limits": "There is no silicon channel, gate metal or fixed charge, and the layer was put at the interface by hand. The potentials have no explicit long-range electrostatics. PET-MAD's energies favour large dipoles more than r²SCAN's do, so it probably exaggerates differences between layers. The slab's free faces can set its gap. The melt's height is fixed by an assumed volume for each oxide, which the added thickness mostly repeats.", "note": "This is one small glass. Its step scatters from glass to glass by 0.6 to 1.2 V, depending on the layer, so only the mean of many is a prediction. A state's shares are as the DFT code divides it among the atoms, and another division would give other shares.", "zero_of_the_shifts": "The blank only adds HfO₂ to HfO₂, which should shift nothing, yet its vacuum step lies 0.26 ± 0.05 V from that of the stack with no layer, for an unknown cause. So the zero of these shifts is unsure by about that much, and those from the blank were mostly more negative than the measured ones.", "threshold_shift_of_all_cells_V": {"mean": -0.759, "standard_error": 0.076, "cells": 128, "mean_from_the_stack_with_no_layer": -0.494}, "r2SCAN": {"vacuum_step_hafnia_less_silica_eV": -1.986, "slab_gap_eV": 3.663, "highest_filled_state_shares": {"O": 0.91, "Si": 0.01, "Hf": 0.0, "Th": 0.07, "Ra": 0.01}, "lowest_empty_state_shares": {"O": 0.4, "Si": 0.0, "Hf": 0.6, "Th": 0.0, "Ra": 0.0}, "threshold_shift_V": 0.145, "largest_force_left_eV_per_angstrom": 0.414, "dopants": {"Ra": {"effective_coordination_number": 5.6, "oxygen_bond_angstrom": 2.805, "share_of_its_oxygens_on_Si": 0.31, "share_of_its_oxygens_on_Hf": 0.75}, "Th": {"effective_coordination_number": 5.23, "oxygen_bond_angstrom": 2.323, "share_of_its_oxygens_on_Si": 0.75, "share_of_its_oxygens_on_Hf": 0.12}}, "Si_O_Si_bridges": 40, "oxygens_on_one_Si": 16, "O_O_bonds": 0}, "structure_from_the_learned_potentials": {"cell_angstrom": [10.5, 10.5, 30.0], "elements": "O Si O Si O O Si Si O Si O Si O O O O Si O O O O Si Si O O O Si O O O O O Si O O O O Si O O O O Si O O Si Si Si O O O Si O O Si O O O O O O Si Si O O O O O Si Si Si Si O Hf O O Hf O O O Hf Hf O O O Hf O Hf O Hf O O Hf O O O O Hf O O O O O Hf Hf O O Hf Hf O O Hf Hf O Hf O O Hf O O O O O O O O Hf O Hf O Hf O O O O O O Hf O O O Hf Hf Hf O O O O O Th Th Ra Ra Th Th O O O O Ra O Ra O O", "tags": "00111000011111000101011110011001010101110110101111110011011000000000001111222222211212111121222212111111212122222222212111122221112212121111211111111111111111111111", "positions_angstrom": [[10.264, 2.8, 5.415], [2.263, 7.018, 6.959], [3.881, 0.36, 14.123], [5.947, 3.118, 11.813], [3.675, 6.361, 10.807], [3.798, 2.827, 8.204], [10.419, 5.594, 7.455], [8.931, 3.667, 5.924], [3.517, 6.931, 5.956], [2.363, 0.675, 14.536], [6.354, 10.074, 10.764], [3.997, 2.35, 9.754], [10.058, 4.058, 11.956], [4.294, 8.695, 9.898], [2.628, 7.058, 8.54], [5.298, 7.05, 7.78], [6.586, 6.3, 8.372], [5.533, 1.969, 12.887], [7.691, 7.498, 8.437], [8.737, 6.909, 10.849], [1.378, 5.684, 6.776], [10.488, 0.286, 12.398], [5.234, 5.986, 11.168], [9.126, 2.522, 9.92], [0.657, 0.213, 10.926], [4.754, 1.205, 6.263], [3.985, 2.627, 6.6], [3.999, 0.734, 9.887], [9.559, 4.014, 18.521], [5.816, 10.239, 8.233], [1.142, 0.468, 6.045], [5.833, 7.153, 12.104], [9.658, 3.0, 8.485], [1.265, 0.697, 13.345], [2.437, 2.69, 6.051], [9.466, 1.557, 12.362], [10.167, 6.987, 8.231], [2.206, 6.398, 13.82], [0.385, 1.93, 16.553], [2.413, 2.312, 14.91], [7.506, 3.908, 5.137], [1.714, 8.353, 10.514], [5.138, 10.075, 9.728], [3.308, 9.922, 7.355], [7.553, 3.327, 11.932], [5.055, 7.336, 6.193], [0.664, 9.46, 9.918], [9.069, 7.478, 9.365], [6.151, 5.758, 9.843], [5.492, 2.759, 10.303], [9.597, 8.976, 9.791], [1.166, 3.107, 15.692], [1.452, 8.335, 6.451], [1.031, 9.946, 8.451], [3.082, 7.639, 9.962], [2.885, 2.994, 10.742], [5.306, 8.948, 5.969], [6.013, 1.38, 15.434], [5.243, 4.594, 12.079], [5.923, 6.235, 5.327], [10.247, 4.506, 8.637], [1.723, 9.815, 7.03], [6.281, 4.722, 5.898], [6.855, 5.044, 7.388], [4.933, 3.802, 5.97], [8.547, 2.899, 7.306], [9.44, 5.187, 6.233], [0.447, 2.175, 7.9], [0.943, 2.064, 6.33], [4.836, 10.209, 6.927], [5.5, 0.748, 14.034], [9.053, 2.877, 11.505], [9.284, 6.328, 19.588], [0.575, 10.351, 17.346], [0.629, 6.481, 24.799], [0.624, 8.922, 24.861], [9.378, 2.534, 24.438], [2.374, 6.53, 22.841], [4.124, 6.479, 24.798], [2.376, 1.282, 22.857], [2.375, 7.776, 24.43], [2.561, 2.168, 20.885], [9.834, 9.064, 16.773], [9.375, 9.255, 23.048], [7.489, 5.018, 21.199], [5.878, 2.534, 24.438], [3.887, 0.175, 21.136], [5.83, 4.148, 20.139], [0.344, 3.794, 14.498], [2.403, 5.966, 20.491], [5.872, 6.534, 22.84], [5.777, 0.318, 18.826], [0.628, 5.117, 23.323], [2.376, 4.0, 23.041], [7.626, 8.922, 24.863], [0.626, 3.679, 24.857], [9.51, 9.336, 19.758], [9.375, 7.778, 24.431], [2.165, 3.888, 19.862], [1.878, 9.292, 18.437], [7.419, 8.026, 20.913], [5.969, 6.204, 19.232], [4.508, 2.651, 20.668], [9.437, 7.74, 20.876], [4.126, 10.369, 23.339], [0.837, 0.022, 21.248], [9.378, 6.53, 22.844], [0.678, 2.842, 18.536], [7.627, 10.37, 23.341], [5.877, 4.005, 23.044], [7.627, 1.237, 24.816], [2.376, 2.532, 24.439], [0.626, 10.369, 23.339], [9.38, 4.0, 23.039], [7.629, 5.116, 23.32], [0.629, 1.235, 24.815], [4.124, 8.921, 24.859], [9.528, 0.727, 20.554], [4.127, 1.235, 24.814], [8.886, 5.494, 15.507], [4.313, 5.349, 21.185], [9.887, 1.112, 18.6], [7.117, 2.618, 20.113], [5.877, 9.259, 23.051], [7.629, 3.679, 24.853], [5.876, 1.286, 22.857], [5.875, 7.777, 24.43], [2.973, 6.189, 18.566], [5.906, 1.028, 20.618], [1.158, 7.688, 20.627], [4.126, 5.116, 23.322], [2.375, 9.255, 23.048], [5.336, 3.986, 18.216], [9.377, 1.281, 22.858], [5.376, 5.297, 15.795], [7.624, 6.482, 24.794], [7.66, 0.198, 21.236], [2.338, 9.32, 20.323], [0.539, 5.246, 21.256], [3.844, 7.953, 20.616], [4.125, 3.678, 24.855], [9.341, 4.462, 20.462], [4.747, 5.948, 17.604], [5.663, 7.21, 20.924], [1.954, 10.36, 15.841], [2.879, 4.925, 14.08], [2.108, 1.361, 19.152], [9.665, 9.487, 12.803], [10.459, 2.634, 20.602], [1.844, 3.724, 12.543], [9.582, 5.964, 13.585], [7.635, 3.498, 16.449], [0.425, 6.63, 17.273], [5.505, 7.154, 14.522], [7.629, 8.798, 12.036], [3.4, 7.469, 13.865], [6.234, 9.819, 13.725], [5.292, 7.707, 16.758], [0.927, 6.8, 14.757], [4.185, 1.65, 17.298], [1.656, 3.954, 16.993], [7.413, 9.092, 17.705], [1.324, 5.964, 12.468], [7.765, 7.387, 13.845]]}, "structure_after_r2SCAN": {"cell_angstrom": [10.5, 10.5, 30.0], "elements": "O Si O Si O O Si Si O Si O Si O O O O Si O O O O Si Si O O O Si O O O O O Si O O O O Si O O O O Si O O Si Si Si O O O Si O O Si O O O O O O Si Si O O O O O Si Si Si Si O Hf O O Hf O O O Hf Hf O O O Hf O Hf O Hf O O Hf O O O O Hf O O O O O Hf Hf O O Hf Hf O O Hf Hf O Hf O O Hf O O O O O O O O Hf O Hf O Hf O O O O O O Hf O O O Hf Hf Hf O O O O O Th Th Ra Ra Th Th O O O O Ra O Ra O O", "tags": "00111000011111000101011110011001010101110110101111110011011000000000001111222222211212111121222212111111212122222222212111122221112212121111211111111111111111111111", "positions_angstrom": [[10.264, 2.8, 5.415], [2.263, 7.018, 6.959], [3.978, 0.742, 14.019], [6.112, 3.242, 11.726], [3.632, 6.351, 10.775], [3.798, 2.827, 8.204], [10.419, 5.594, 7.455], [8.931, 3.667, 5.924], [3.517, 6.931, 5.956], [2.459, 1.064, 14.4], [6.361, 10.137, 10.748], [4.105, 2.408, 9.751], [10.294, 4.198, 11.734], [4.296, 8.718, 9.88], [2.628, 7.058, 8.54], [5.298, 7.05, 7.78], [6.586, 6.3, 8.372], [5.804, 2.102, 12.822], [7.691, 7.498, 8.437], [8.733, 6.93, 10.841], [1.378, 5.684, 6.776], [10.523, 0.462, 12.389], [5.236, 6.041, 11.115], [9.141, 2.519, 9.917], [0.627, 0.313, 10.889], [4.754, 1.205, 6.263], [3.985, 2.627, 6.6], [4.045, 0.795, 9.914], [9.666, 4.717, 18.309], [5.816, 10.239, 8.233], [1.142, 0.468, 6.045], [5.752, 7.279, 11.968], [9.658, 3.0, 8.485], [1.32, 0.798, 13.303], [2.437, 2.69, 6.051], [9.523, 1.76, 12.394], [10.167, 6.987, 8.231], [2.108, 7.106, 13.59], [0.335, 2.554, 16.26], [2.48, 2.748, 14.588], [7.506, 3.908, 5.137], [1.726, 8.438, 10.496], [5.142, 10.106, 9.729], [3.308, 9.922, 7.355], [7.702, 3.607, 11.839], [5.055, 7.336, 6.193], [0.648, 9.529, 9.928], [9.072, 7.495, 9.363], [6.146, 5.74, 9.821], [5.63, 2.82, 10.238], [9.598, 8.998, 9.79], [1.287, 3.597, 15.417], [1.452, 8.335, 6.451], [1.031, 9.946, 8.451], [3.064, 7.696, 9.942], [3.044, 3.14, 10.726], [5.306, 8.948, 5.969], [6.182, 1.474, 15.388], [5.268, 4.654, 12.03], [5.923, 6.235, 5.327], [10.247, 4.506, 8.637], [1.723, 9.815, 7.03], [6.281, 4.722, 5.898], [6.855, 5.044, 7.388], [4.933, 3.802, 5.97], [8.547, 2.899, 7.306], [9.44, 5.187, 6.233], [0.447, 2.175, 7.9], [0.943, 2.064, 6.33], [4.836, 10.209, 6.927], [5.615, 0.926, 13.973], [9.199, 3.05, 11.457], [9.249, 6.992, 19.418], [0.561, 10.968, 17.199], [0.59, 7.17, 24.593], [0.585, 9.612, 24.654], [9.34, 3.224, 24.231], [2.336, 7.22, 22.634], [4.086, 7.169, 24.591], [2.337, 1.972, 22.65], [2.336, 8.466, 24.223], [2.527, 2.782, 20.65], [9.829, 9.744, 16.521], [9.336, 9.944, 22.841], [7.478, 5.669, 21.01], [5.839, 3.224, 24.232], [3.862, 0.81, 20.954], [5.808, 4.768, 19.995], [0.646, 4.39, 14.196], [2.365, 6.617, 20.272], [5.834, 7.224, 22.633], [5.759, 0.962, 18.616], [0.589, 5.807, 23.116], [2.337, 4.69, 22.834], [7.588, 9.612, 24.656], [0.588, 4.369, 24.65], [9.444, 10.035, 19.528], [9.337, 8.468, 24.224], [2.155, 4.51, 19.665], [1.764, 9.829, 18.3], [7.37, 8.685, 20.797], [5.903, 6.82, 19.042], [4.49, 3.281, 20.505], [9.359, 8.447, 20.647], [4.087, 11.059, 23.132], [0.787, 0.705, 21.039], [9.34, 7.22, 22.637], [0.709, 3.476, 18.279], [7.588, 11.06, 23.134], [5.839, 4.695, 22.837], [7.589, 1.927, 24.609], [2.338, 3.222, 24.232], [0.587, 11.059, 23.133], [9.341, 4.69, 22.832], [7.591, 5.806, 23.113], [0.591, 1.925, 24.609], [4.085, 9.61, 24.652], [9.464, 1.404, 20.316], [4.089, 1.924, 24.608], [8.966, 5.614, 15.375], [4.269, 6.006, 20.996], [9.853, 1.809, 18.35], [7.14, 3.264, 19.899], [5.838, 9.948, 22.844], [7.591, 4.369, 24.647], [5.838, 1.976, 22.65], [5.837, 8.466, 24.223], [2.876, 6.781, 18.363], [5.879, 1.658, 20.379], [1.092, 8.343, 20.488], [4.087, 5.806, 23.115], [2.336, 9.945, 22.841], [5.343, 4.553, 18.108], [9.338, 1.971, 22.651], [5.22, 5.646, 15.676], [7.586, 7.172, 24.587], [7.621, 0.87, 21.056], [2.277, 9.952, 20.144], [0.522, 5.876, 21.056], [3.787, 8.584, 20.391], [4.087, 4.367, 24.648], [9.341, 5.115, 20.246], [4.672, 6.451, 17.438], [5.628, 7.868, 20.679], [2.107, 11.012, 15.86], [3.121, 5.801, 13.803], [2.095, 1.972, 18.914], [9.668, 9.674, 12.782], [10.458, 3.274, 20.372], [2.123, 4.378, 12.267], [9.579, 6.126, 13.472], [7.676, 3.796, 16.51], [0.305, 7.219, 17.089], [5.23, 7.391, 14.296], [7.655, 8.91, 12.027], [3.188, 8.278, 13.643], [6.242, 9.954, 13.665], [5.179, 8.118, 16.47], [0.82, 7.281, 14.554], [4.166, 2.356, 17.012], [1.876, 4.386, 16.722], [7.2, 9.938, 16.966], [1.278, 6.479, 12.278], [7.662, 7.494, 13.724]]}, "run_times": ["melt and quench of 2 cells with the learned potential PET-MAD, 64 runs (164 atoms): 2,146 to 8,077 s each on 4 vCPUs (AMD EPYC, Intel Xeon).", "r²SCAN relaxation, 128 runs (164 atoms): 296 to 2,464 s each on 16 vCPUs (AMD EPYC, Intel Xeon).", "HSE06 single point, 4 runs (164 atoms): 992 to 1,272 s each on 16 vCPUs (Intel Xeon)."]}